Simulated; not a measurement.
{"formula": "SrLa2HfO6", "space_group": "R3", "property": "large polarons", "method": {"name": "r²SCAN, by Fröhlich's model and Feynman's solution of it, from the band masses, the Born charges and the vibrations at Γ", "program": "dft", "known_error": "In our tests on six simple semiconductors and halides, the electrons' coupling lay within 20% of the value that follows from measurements in five (listed by Devreese, arXiv:cond-mat/0004497) and was half of it in CuCl (whose measured phonon we took from memory), and holes, edges of d or f bands and compounds of Pb, Bi or Po weren't tested."}, "notes": ["Spin–orbit coupling is left out. Where an edge is made of the levels of Hf, other than s levels, it can change that carrier's mass severalfold, and the other values change with the mass.", "Masses are in electron masses, at the polar phonons' energy from each band edge, and α is the Fröhlich coupling. The model leaves out short-range forces, which can trap a carrier whatever its α.", "Here k is in the reciprocal vectors of the cell that is given.", "The remaining notes are on the crystal's structure and ground state.", "The gap in r²SCAN is typically 20 to 30% too narrow, by our tests."], "values": {"electron_frohlich_coupling": 2.31, "electron_polaron_binding_meV": 157, "electron_polaron_mass_m_e": 1.1, "hole_frohlich_coupling": 4.8, "hole_polaron_binding_meV": 337, "hole_polaron_mass_m_e": null, "mean_longitudinal_polar_phonon_meV": 66}, "structure": {"cell": {"a": 6.019, "c": 15.192}, "sites": [["Sr", "3a", 0, 0, 0], ["La", "3a", 0, 0, 0.228], ["La", "3a", 0, 0, 0.7294], ["Hf", "3a", 0, 0, 0.5098], ["O", "9b", 0.0538, 0.3409, 0.1129], ["O", "9b", 0.0648, 0.6626, 0.2699]], "relaxed_in": "r²SCAN", "starting_structure": "a calculated one from the Alexandria database"}, "ground_state": {"method": "r²SCAN", "program": "dft", "energy_above_hull_meV_per_atom": 75, "magnetic_order": "none"}, "notes_on_the_results": {"notes": ["ε∞ is 4.03 and ε₀ is 18.8, and 1/ε∞ − 1/ε₀, as a mean over directions, is 0.195. The longitudinal polar modes that screen most lie between 49 and 74 meV.", "Electrons, at Γ: the conductivity mass is 0.70, and α uses ⟨√m⟩² = 0.67. Summed over the polar modes, α is 2.31, and with a mean phonon of 66 meV the length √(ħ/2mω) is 9.3 Å. The polaron is bound by 157 meV, and its mass is 1.1.", "Holes, at a point near k = (0.53, −0.45, 0.56): the conductivity mass is 3.1, and α uses ⟨√m⟩² = 2.8. Summed over the polar modes, α is 4.80, and with a mean phonon of 65 meV the length √(ħ/2mω) is 4.5 Å. The polaron is bound by 337 meV, and its mass is 13. With the band's anisotropy, the coupling adds to the polaron's mass, to first order, as α = 5.58 would in a round band. By direction and band, the masses run from about 1.5 to 10 or more, so one mass stands for them only roughly. The polaron's mass counts as no value, since at so strong a coupling it rises steeply with any error in α, and the carrier may trap itself.", "Each band within 0.12 eV of an edge is calculated out to 0.4 Å⁻¹ from it, and interpolated smoothly between the calculated directions. The conductivity mass is from the carriers' mean squared speed in those bands, by Boltzmann's weights. Their kT is set to two fifths of the phonons' energy, so that a parabolic band's current would be carried at that energy.", "For the coupling and the range of masses, a band is taken as a parabola in each direction, which understates α and the polaron's mass where it flattens further out. Where it doesn't reach the phonons' energy, the parabola is fitted where it comes nearest to that, and is rough. In the coupling, a split-off band counts by its Boltzmann factor at 300 K, or is left out if it's over 0.04 eV away and flat in some direction. A polaron's mass is the conductivity mass times the factor that Feynman's whole solution gives for the ellipsoid that best fits its band."]}, "run_times": {"this_property": ["r²SCAN DFPT Γ-point phonons, permittivity and Born charges with their ground state (10 atoms, 4×4×4 k-mesh, further k-points of its own for the field's response): 28 s on 16 vCPUs (Intel Xeon).", "r²SCAN single point with band energies, 2 runs (10 atoms, 4×4×4 k-mesh): 9 s (bands at 1 k-point) and 30 s (bands at 77 k-points) on 4 vCPUs (Intel Xeon).", "r²SCAN single point with band energies (10 atoms, 4×4×4 k-mesh, bands at 393 k-points): 15 s on 16 vCPUs (Intel Xeon).", "Together these used 14 vCPU-minutes."]}}